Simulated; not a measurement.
{"formula": "K2Na2NbW3O12", "space_group": "Pmm2", "property": "magnetic ground state among collinear orders", "method": {"name": "r²SCAN+U (U = 3 eV on W)", "program": "dft", "known_error": "On oxides and halides with a U in our tests, it told rightly whether a magnet has a net moment or is an antiferromagnet in 158 of 184, missed measured ordered moments by 0.3 μB on average, and gave an order to 10 of 11 that really have none. Its competing phases and elements may have used any of our builds. Put on one zero, their energies agreed within 0.13 meV per atom in nine of ten, but about one magnetic run in fifty ended in another state."}, "notes": ["The moments are spins alone, and a site's is that within a sphere whose radius is about 0.4 of its atom's shortest bond. That holds only a third to three quarters of a 4d or 5d ion's spin.", "A label such as W1 counts that element's sites, in the structure's order.", "The values with spin–orbit coupling rest on a further run, with no atom moved and the spins started along c. All the others leave it out.", "The magnetic orders were compared without spin–orbit coupling, which is strong on W, and can change which is lowest."], "caution": "Some of these results are doubtful; see the notes after them.", "structure": {"cell": {"a": 3.924, "b": 7.878, "c": 7.873}, "sites": [["K", "2g", 0, 0.2495, 0], ["Na", "2g", 0, 0.2435, 0.4931], ["Nb", "1c", 0.5, 0, 0.2508], ["W", "1c", 0.5, 0, 0.7464], ["W", "1d", 0.5, 0.5, 0.2525], ["W", "1d", 0.5, 0.5, 0.7466], ["O", "1a", 0, 0, 0.2553], ["O", "1a", 0, 0, 0.7444], ["O", "1b", 0, 0.5, 0.2546], ["O", "1b", 0, 0.5, 0.7453], ["O", "1c", 0.5, 0, 0.5005], ["O", "1c", 0.5, 0, 0.997], ["O", "1d", 0.5, 0.5, 0.0086], ["O", "1d", 0.5, 0.5, 0.4932], ["O", "2h", 0.5, 0.2429, 0.7442], ["O", "2h", 0.5, 0.2524, 0.2551]], "relaxed_in": "r²SCAN+U (U = 3 eV on W)", "starting_structure": "a calculated one from the Materials Project"}, "values": {"magnetic_order": "antiferromagnetic", "kind_of_order_is_decided_in_this_method": true, "net_moment_μB_per_formula_unit": 0.0, "site_moments_μB": {"W1": [0.33, -0.33], "W2": [0.17, -0.17], "W3": [0.76, -0.76], "O2": [0.04, -0.04], "O4": [0.09, -0.09], "O8": [0.04, -0.04], "O9": [0.04, -0.04]}, "with_spin_orbit": {"sizes_of_spin_moments_μB": {"W": {"from": 0.17, "to": 0.72}}}, "without_it_on_the_same_k_points": {"sizes_of_spin_moments_μB": {"W": {"from": 0.19, "to": 0.76}}}, "list_of_orders": [{"order": "another order (0.3 to 0.8 μB on only 2/3 of the W)", "energy_meV_per_magnetic_atom": -18.7}, {"order": "parallel spins", "energy_meV_per_magnetic_atom": 0}, {"order": "parallel spins (0.3 to 0.7 μB on only 2/3 of the W)", "energy_meV_per_magnetic_atom": 43}]}, "ground_state": {"method": "r²SCAN+U", "program": "dft", "energy_above_hull_meV_per_atom": 16}, "notes_on_the_results": {"notes": ["By their coarse meshes of k-points, the list's energies can be several meV off.", "The lowest calculated mixture of competing phases rests on the fitted energy of W, with which that metal's compounds are usually off by 0.1 eV for each of its atoms, and seldom by over 0.3. Alloys and other metal-rich compounds of W are left out in r²SCAN+U, and one of them might lower the mixture.", "Spins are parallel out to 7.85 Å, and opposed in half of the W3–W3 pairs at 7.88 Å and in half at 8.80 Å. That leaves out the W atoms with smaller moments. The spins form alternating (001) layers, 7.9 Å apart. The pairs that O bridges at over 140° are W–O–W at 3.89 to 3.94 Å (179 to 180°), all parallel; and W–O–W at 3.98 Å (180°), all opposed.", "This is the lowest state found from 14 collinear starts. The list's distances and energies, per magnetic atom, are from rougher runs with fewer k-points, on the structure relaxed from parallel spins. With the two compared states relaxed and with the full k-points, this state lies 32 meV per magnetic atom below parallel spins. The list leaves out further states, from +84 up. The atoms that count as magnetic here are 1/3 of the W.", "The electrons with a U may settle in several states, and this is the lowest that a search found in this cell.", "The ground state's Fermi level lies about 2.1 eV above a gap of about 0.6 eV, with 6 electrons between them for every 40 atoms.", "The crystal comes out as a metal with its U, which suits insulators: a U favours moments, and an order of charges or orbitals that would open a gap can be missed."]}}